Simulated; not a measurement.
{"formula": "Nd7Pt3", "space_group": "P6_3mc", "property": "Bader charges", "method": {"name": "r²SCAN, with Bader's analysis of the density", "program": "our DFT code", "known_error": "In our tests on ten compounds of lanthanides with 4f in the core, our DFT code's charge on the lanthanide was 0.03 to 0.08 e higher than VASP's, and no other element's differed by more."}, "notes": ["Sites are numbered by element in the order of the structure's list, and are given only where an element's atoms differ by 0.05 e or more.", "A Bader charge is not an oxidation state: in a salt it's usually smaller, and in an alloy it also counts how the atoms share the space.", "Our own script averages the atoms' charges, and gives any maximum of the density on a bond between two like atoms of a non-metal or metalloid to those atoms.", "Electrons between the atoms, as in an electride, count as an atom's unless the density has a maximum there.", "The values leave out spin–orbit coupling.", "The remaining notes are on the crystal's structure and ground state.", "Nd is calculated as trivalent, with its 4f electrons held in the core, so their moment and levels are left out. Its PAW file is pslibrary's, regenerated with an added f projector that was set by agreement with VASP.", "The ground state's values with spin–orbit coupling are our DFT code's without it, plus the changes that VASP finds in r²SCAN, since our DFT code can't add it with our PAW files that hold 4f electrons in the core."], "values": {"mean_charges_e": {"Nd": 0.95, "Pt": -2.21}, "charges_of_unlike_sites_e": {"Nd1": 0.98, "Nd2": 1.07, "Nd3": 0.81}, "mean_basin_volumes_Å3": {"Nd": 26.8, "Pt": 34.1}}, "structure": {"cell": {"a": 10.162, "c": 6.478}, "sites": [["Nd", "2b", "1/3", "2/3", 0], ["Nd", "6c", 0.1267, 0.8733, 0.2118], ["Nd", "6c", 0.4631, 0.5369, 0.5166], ["Pt", "6c", 0.1892, 0.8108, 0.7666]], "relaxed_in": "r²SCAN", "starting_structure": "a calculated one from the Materials Project"}, "ground_state": {"method": "r²SCAN", "program": "our DFT code", "energy_above_hull_meV_per_atom": 0, "magnetic_order_without_4f_moments": "none"}, "run_times": {"this_property": ["Our DFT code, r²SCAN single point with Bader charges (20 atoms, 200 k-points): 50 s on 16 vCPUs (AMD EPYC)."]}}